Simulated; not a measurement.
{"formula": "YMgCuP2", "space_group": "P3m1", "property": "dielectric response", "method": {"name": "r²SCAN perturbation theory, at 0 K", "program": "dft"}, "notes": ["In our tests on crystals that have gaps under 1.5 eV and no Pb or Bi, the electronic permittivity was up to 40% off.", "Our six compounds of Cu had electronic permittivities 15 to 38% too high.", "The indices and the reflectance, at normal incidence, hold well below the gap and above the vibrations, and the polarisability is by Clausius and Mossotti's relation. A single permittivity is a mean over directions, and the single index and the reflectance follow from the mean electronic permittivity. The principal indices are listed lowest first, and the birefringence is their spread.", "Tensors have x along a and y in the plane of a and b, and a Born tensor is that of the atom at its site's listed position, with a row for each direction of the field. An element's sites are numbered in the structure's order.", "The listed frequencies are harmonic, at Γ and transverse, with each degenerate set given once. Stability away from Γ wasn't calculated.", "The static permittivity is for a cell that keeps its shape, so it leaves out any part from a piezoelectric strain."], "caution": "Some of these results are doubtful; see the notes after them.", "structure": {"cell": {"a": 4.022, "c": 6.752}, "sites": [["Y", "1a", 0, 0, 0], ["Mg", "1b", "1/3", "2/3", 0.3996], ["Cu", "1c", "2/3", "1/3", 0.6759], ["P", "1b", "1/3", "2/3", 0.767], ["P", "1c", "2/3", "1/3", 0.2575]], "relaxed_in": "r²SCAN", "starting_structure": "a calculated one, made by putting other elements into a structure from the Materials Project or the Crystallography Open Database and relaxing it with the learned potential PET-OMat"}, "values": {"static_permittivity": 20.8, "electronic_permittivity": 12.1, "ionic_permittivity": 8.7, "refractive_index": 3.48, "principal_refractive_indices": [3.471, 3.471, 3.49], "birefringence": 0.018, "reflectance_below_the_gap": 0.306, "electronic_polarisability_Å3_per_formula_unit": 17.8, "static_permittivity_tensor": [[19.4, 0, 0], [0, 19.4, 0], [0, 0, 23.6]], "electronic_permittivity_tensor": [[12.0, 0, 0], [0, 12.0, 0], [0, 0, 12.2]], "born_charges_e": [{"site": "Y", "mean": 3.75, "tensor": [[3.99, 0, 0], [0, 3.99, 0], [0, 0, 3.28]]}, {"site": "Mg", "mean": 2.06, "tensor": [[1.85, 0, 0], [0, 1.85, 0], [0, 0, 2.49]]}, {"site": "Cu", "mean": 0.42, "tensor": [[0.19, 0, 0], [0, 0.19, 0], [0, 0, 0.86]]}, {"site": "P1", "mean": -2.83, "tensor": [[-2.75, 0, 0], [0, -2.75, 0], [0, 0, -3.0]]}, {"site": "P2", "mean": -3.4, "tensor": [[-3.29, 0, 0], [0, -3.29, 0], [0, 0, -3.63]]}], "infrared_active_frequencies_cm-1": [93, 118, 151, 229, 264, 288, 342, 374], "permittivity_that_each_adds": [1.44, 0.52, 1.17, 1.64, 1.95, 0.17, 1.25, 0.56], "other_optical_frequencies_cm-1": [], "highest_polar_longitudinal_frequency_cm-1": 407}, "ground_state": {"method": "r²SCAN", "program": "dft", "energy_above_hull_meV_per_atom": 0, "magnetic_order": "none"}, "notes_on_the_results": {"notes": ["The k-mesh may be coarse for the vibrations. It wasn't refined further, since a small error in their forces would change the static permittivity by under 4%.", "The least direct gap is only 1.45 eV in r²SCAN, whose gaps are usually too narrow, so the electronic permittivity and the figures that grow with it may be too large. In our tests r²SCAN's ε∞ was 7% above measurement in GaAs, but 29% in Cu₂O, whose band edge has d states.", "Of the 8.70 that the ions add to the mean permittivity, 1.95 comes from the vibration at 264 cm⁻¹ (kinetic energy 83% P), 1.64 from that at 229 cm⁻¹ (51% Y and 44% P) and 1.44 from that at 93 cm⁻¹ (70% Cu and 20% P). The polar vibrations' mean frequency, weighted by what each adds and taken over inverse squares, is 162 cm⁻¹.", "The lowest optical vibration's kinetic energy is 70% Cu and 20% P, and the highest one's 52% Mg and 48% P.", "The remaining notes are on the crystal's structure and ground state.", "In r²SCAN, a gap as narrow as this crystal's is often half the real one, or less."], "on_the_method": {"known_error": "In our tests against measurements, in r²SCAN, electronic permittivities over 5, in transition metals' compounds, were typically 16% too high (12 crystals), and static ones from 20 to 40 were 16% off (20, mostly measured at room temperature)."}}, "run_times": {"this_property": ["r²SCAN DFPT Γ-point phonons, permittivity and Born charges with their ground state (5 atoms, 288 k-points, 1,125-point k-mesh for the density and further k-points of its own for the field's response): 37 s on 16 vCPUs (AMD EPYC)."]}}